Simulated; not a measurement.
{"formula": "ZnSb2O6", "space_group": "P4_2/mnm", "property": "relaxed structure and ground state", "method": {"name": "rev-vdW-DF2", "program": "VASP 6.6.1", "in_general": "The crystal is relaxed with density functional theory in VASP, a plane-wave PAW code, using rev-vdW-DF2, a nonlocal van der Waals functional, with spin. DFT starts from a learned potential's guess (PET-MAD or PET-OMat) where that lies near the starting structure, and from the starting structure too where the guess goes far. A few collinear magnetic orders are tried wherever a moment survives, and the relaxation keeps the starting symmetry unless such an order lowers it. All this is at 0 K, for perfectly ordered crystals, without zero-point energy, spin–orbit coupling or a Hubbard U. VASP gives the energies, forces and stresses, and our own optimiser moves the atoms and the cell, with the stress corrected for the finite cutoff."}, "structure": {"cell": {"a": 4.718, "c": 9.403}, "sites": [["Zn", "2a", 0, 0, 0], ["Sb", "4e", 0, 0, 0.3323], ["O", "4f", 0.3102, 0.3102, 0], ["O", "8j", 0.3019, 0.3019, 0.3279]], "relaxed_in": "rev-vdW-DF2", "starting_structure": "a measured one from the Crystallography Open Database", "before_relaxation": {"space_group": "P4_2/mnm", "cell": {"a": 4.664, "c": 9.263}, "sites": [["Zn", "2a", 0, 0, 0], ["Sb", "4e", 0, 0, 0.3322], ["O", "4f", 0.315, 0.315, 0], ["O", "8j", 0.304, 0.304, 0.325]]}}, "values": {"volume_Å3_per_atom": 11.63, "density_g_per_cm3": 6.42, "formation_energy_eV_per_atom": -1.499, "band_gap_eV": 0.67, "least_direct_gap_eV": 0.67, "magnetic_order": "none"}, "measured": ["Measured at an unlisted temperature: a = 4.664 Å and c = 9.263 Å (Ercit et al., The Canadian Mineralogist, 2002; COD 9004697). The relaxed volume is 3.9% larger. In the measured cell, the relaxed fractional coordinates put every atom within 0.04 Å of its measured place."], "notes_on_the_results": {"notes": ["Relaxed ZnSb₂O₆: space group P4_2/mnm, 18 atoms in the primitive cell, 11.63 Å³ per atom, 6.42 g/cm³", "Neighbours: Zn has 6 O (2 at 2.07 and 4 at 2.09 Å) [ZnO₆ octahedron, angles 78 to 102°]. Sb has 6 O (2 at 2.00 and 4 at 2.02 Å) [SbO₆ octahedron, angles 78 to 100°]. O1 has 2 Sb at 2.02 Å and 1 Zn at 2.07 Å. O2 has 2 Sb at 2.00 and 2.02 Å and 1 Zn at 2.09 Å. The shortest Zn–Sb distance is 3.13 Å and Sb–Sb 3.15 Å.", "Formation energy: −1.499 eV per atom, from hcp Zn (space group P6_3/mmc), rhombohedral Sb (space group R-3m) and O₂ molecules.", "Magnetism: no moments survive from a start with parallel spins.", "Band gap (rev-vdW-DF2): 0.67 eV, direct, at Γ."]}, "run_times": {"this_calculation": ["VASP, rev-vdW-DF2 single point, 3 runs (18 atoms): from 76 s (32 k-points, spin-polarised, light settings) to 84 s (100 k-points) on 32 vCPUs (AMD EPYC), summing to 4.0 min.", "The learned potential PET-OMat, finite-difference Hessian to precondition DFT's relaxation (18 atoms): 9 s on 4 vCPUs (Intel Xeon).", "VASP, rev-vdW-DF2 relaxation (18 atoms, 75 k-points, 3 steps): 2.1 min on 32 vCPUs (AMD EPYC).", "VASP, rev-vdW-DF2 single point with band energies (18 atoms, 100 k-points, bands at 87 k-points): 3.3 min on 32 vCPUs (AMD EPYC).", "Together these used 5.0 vCPU-hours."]}}